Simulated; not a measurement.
{"series": "The ions of V(vinyl)₄₋ₙClₙ, in the gas", "what_changes": "the number of vinyl ligands that Cl replaces, n", "about": "These values are gathered from the members' own records, and the series may have further members that aren't given here. A pair of members is compared in the methods that have both. The methods disagree on it if two put it in opposite orders, each by more than any stated margin, and it's otherwise too close to tell if one is within that margin. Signs are counted likewise. A percentage is null where the mean size is within the margin. Agreement between methods doesn't show that they're right.", "quantities": [{"quantity": "the vertical ionisation energy, in eV", "methods_and_checks": ["Single points in PySCF, in a triple-zeta basis with diffuse functions (quadruple zeta for CCSD(T)), on ωB97X-D3(BJ) structures, with a shared spin–orbit shift and, unless the value is vertical, zero-point energy. A member may never have been made. The check that follows covers only the members that are marked as within it. On 24 measured vertical ionisation energies of transition metals' compounds (d⁰ and d¹⁰ halides and oxides, metallocenes and two carbonyls), ωB97M-V is off by a mean of 0.22 eV (2.3%), which passes the limit of 5% that was set beforehand, as do its trends."], "members": [{"member": "V(vinyl)4", "ωB97M-V": 7.42, "PBE0-D3(BJ)": 7.26, "r²SCAN-D4": 6.9, "B2GP-PLYP-D3(BJ)": 6.79}, {"member": "V(vinyl)Cl3", "note": "ωB97M-V is 0.54 eV from CCSD(T) for this value, so the main value is unsure. CCSD(T) is unsure, since its triples move it by 0.97 eV for this value.", "ωB97M-V": 9.09, "PBE0-D3(BJ)": 8.86, "r²SCAN-D4": 8.34, "B2GP-PLYP-D3(BJ)": 8.16, "CCSD(T)": 8.55}, {"member": "VCl4", "note": "ωB97M-V is 0.75 eV from CCSD(T) for this value, so the main value is unsure. CCSD(T) is unsure, since its triples move it by 1.27 eV for this value.", "ωB97M-V": 9.72, "PBE0-D3(BJ)": 9.44, "r²SCAN-D4": 8.86, "B2GP-PLYP-D3(BJ)": 8.36, "CCSD(T)": 8.97}], "agreement": {"margin": 0.05, "all methods": {"on_each_member's_sign": {"agree": 3, "disagree": 0}, "on_each_pair's_order": {"agree": 3, "disagree": 0}}, "PBE0-D3(BJ) against ωB97M-V": {"on_each_member's_sign": {"agree": 3, "disagree": 0}, "on_each_pair's_order": {"agree": 3, "disagree": 0}, "mean_difference": -0.223, "mean_absolute_difference_as_percent_of_the_mean_size": 2.6, "mean_absolute_difference_in_changes_between_members_as_percent_of_their_mean_size": 5.2}, "r²SCAN-D4 against ωB97M-V": {"on_each_member's_sign": {"agree": 3, "disagree": 0}, "on_each_pair's_order": {"agree": 3, "disagree": 0}, "mean_difference": -0.71, "mean_absolute_difference_as_percent_of_the_mean_size": 8.1, "mean_absolute_difference_in_changes_between_members_as_percent_of_their_mean_size": 14.8}, "B2GP-PLYP-D3(BJ) against ωB97M-V": {"on_each_member's_sign": {"agree": 3, "disagree": 0}, "on_each_pair's_order": {"agree": 3, "disagree": 0}, "mean_difference": -0.973, "mean_absolute_difference_as_percent_of_the_mean_size": 11.1, "mean_absolute_difference_in_changes_between_members_as_percent_of_their_mean_size": 31.7}, "CCSD(T) against ωB97M-V": {"on_each_member's_sign": {"agree": 2, "disagree": 0}, "on_each_pair's_order": {"agree": 1, "disagree": 0}, "mean_difference": -0.645, "mean_absolute_difference_as_percent_of_the_mean_size": 6.9, "mean_absolute_difference_in_changes_between_members_as_percent_of_their_mean_size": 33.3}}}, {"quantity": "the adiabatic ionisation energy, in eV", "methods_and_checks": ["Single points in PySCF, in a triple-zeta basis with diffuse functions (quadruple zeta for CCSD(T)), on ωB97X-D3(BJ) structures, with a shared spin–orbit shift and, unless the value is vertical, zero-point energy. A member may never have been made. Each ion has the lowest form that any start reached. Other isomers weren't searched for, and may lie lower. The check that follows covers only the members that are marked as within it. On 23 measured adiabatic ionisation energies of transition metals' compounds (small oxides, carbonyls, Cp compounds and three monofluorides), ωB97M-V is off by a mean of 0.22 eV (2.9%), which passes the limit of 5% that was set beforehand, as do its trends."], "members": [{"member": "V(vinyl)4", "note": "V(vinyl)4⁺ has 4 new V–C contacts at a bonding distance (2.29, 2.32, 2.37, 2.38 Å), 2 new V–H contacts at a bonding distance (2.03, 2.07 Å) and 1 new C–C contact at a bonding distance (1.46 Å). So this value isn't comparable with an intact ion's.", "ωB97M-V": 4.67, "PBE0-D3(BJ)": 4.61, "r²SCAN-D4": 4.72, "B2GP-PLYP-D3(BJ)": 4.96}, {"member": "V(vinyl)Cl3", "note": "V(vinyl)Cl3⁺ has 1 new C–Cl contact at a bonding distance (1.76 Å). So this value isn't comparable with an intact ion's. ωB97M-V is 0.43 eV from CCSD(T) for this value, so the main value is unsure. In r²SCAN-D4, B2GP-PLYP-D3(BJ) and CCSD(T) the adiabatic ionisation energy is above the vertical one, by up to 0.56 eV in electronic energy, which a method's own lowest structures and states couldn't give. These are single points on ωB97X-D3(BJ)'s, so at least one of the two values is poor there.", "ωB97M-V": 8.36, "PBE0-D3(BJ)": 8.44, "r²SCAN-D4": 8.75, "B2GP-PLYP-D3(BJ)": 8.78, "CCSD(T)": 8.79}, {"member": "VCl4", "note": "ωB97M-V is 0.60 eV from CCSD(T) for this value, so the main value is unsure. CCSD(T) is unsure, since its triples move it by 1.00 eV for this value.", "ωB97M-V": 9.51, "PBE0-D3(BJ)": 9.27, "r²SCAN-D4": 8.8, "B2GP-PLYP-D3(BJ)": 8.42, "CCSD(T)": 8.9}], "agreement": {"margin": 0.05, "all methods": {"on_each_member's_sign": {"agree": 3, "disagree": 0}, "on_each_pair's_order": {"agree": 2, "disagree": 1}}, "PBE0-D3(BJ) against ωB97M-V": {"on_each_member's_sign": {"agree": 3, "disagree": 0}, "on_each_pair's_order": {"agree": 3, "disagree": 0}, "mean_difference": -0.0733, "mean_absolute_difference_as_percent_of_the_mean_size": 1.7, "mean_absolute_difference_in_changes_between_members_as_percent_of_their_mean_size": 6.6}, "r²SCAN-D4 against ωB97M-V": {"on_each_member's_sign": {"agree": 3, "disagree": 0}, "on_each_pair's_order": {"agree": 2, "disagree": 0, "too_close_to_tell": 1}, "mean_difference": -0.09, "mean_absolute_difference_as_percent_of_the_mean_size": 5.1, "mean_absolute_difference_in_changes_between_members_as_percent_of_their_mean_size": 22.7}, "B2GP-PLYP-D3(BJ) against ωB97M-V": {"on_each_member's_sign": {"agree": 3, "disagree": 0}, "on_each_pair's_order": {"agree": 2, "disagree": 1}, "mean_difference": -0.127, "mean_absolute_difference_as_percent_of_the_mean_size": 8.0, "mean_absolute_difference_in_changes_between_members_as_percent_of_their_mean_size": 31.2}, "CCSD(T) against ωB97M-V": {"on_each_member's_sign": {"agree": 2, "disagree": 0}, "on_each_pair's_order": {"agree": 1, "disagree": 0}, "mean_difference": -0.09, "mean_absolute_difference_as_percent_of_the_mean_size": 5.8, "mean_absolute_difference_in_changes_between_members_as_percent_of_their_mean_size": 90.4}}}, {"quantity": "the adiabatic electron affinity, in eV", "methods_and_checks": ["Single points in PySCF, in a triple-zeta basis with diffuse functions (quadruple zeta for CCSD(T)), on ωB97X-D3(BJ) structures, with a shared spin–orbit shift and, unless the value is vertical, zero-point energy. A member may never have been made. Each ion has the lowest form that any start reached. Other isomers weren't searched for, and may lie lower. The check that follows covers only the members that are marked as within it. On 36 measured adiabatic electron affinities of transition metals' compounds (mostly oxides and carbonyls, with only two halides), ωB97M-V is off by a mean of 0.20 eV (9.8%), which passes the limit of 12% that was set beforehand, as do its trends."], "members": [{"member": "V(vinyl)4", "ωB97M-V": 2.25, "PBE0-D3(BJ)": 2.07, "r²SCAN-D4": 1.92, "B2GP-PLYP-D3(BJ)": 1.84}, {"member": "V(vinyl)Cl3", "note": "ωB97M-V is 0.36 eV from CCSD(T) for this value, so the main value is unsure. CCSD(T) is unsure, since its triples move it by 0.68 eV for this value.", "ωB97M-V": 3.64, "PBE0-D3(BJ)": 3.37, "r²SCAN-D4": 3.06, "B2GP-PLYP-D3(BJ)": 3.2, "CCSD(T)": 3.28}, {"member": "VCl4", "note": "ωB97M-V is 0.41 eV from CCSD(T) for this value, so the main value is unsure. CCSD(T) is unsure, since its triples move it by 0.87 eV for this value.", "ωB97M-V": 4.28, "PBE0-D3(BJ)": 3.98, "r²SCAN-D4": 3.58, "B2GP-PLYP-D3(BJ)": 3.73, "CCSD(T)": 3.87}], "agreement": {"margin": 0.05, "all methods": {"on_each_member's_sign": {"agree": 3, "disagree": 0}, "on_each_pair's_order": {"agree": 3, "disagree": 0}}, "PBE0-D3(BJ) against ωB97M-V": {"on_each_member's_sign": {"agree": 3, "disagree": 0}, "on_each_pair's_order": {"agree": 3, "disagree": 0}, "mean_difference": -0.25, "mean_absolute_difference_as_percent_of_the_mean_size": 7.4, "mean_absolute_difference_in_changes_between_members_as_percent_of_their_mean_size": 5.9}, "r²SCAN-D4 against ωB97M-V": {"on_each_member's_sign": {"agree": 3, "disagree": 0}, "on_each_pair's_order": {"agree": 3, "disagree": 0}, "mean_difference": -0.537, "mean_absolute_difference_as_percent_of_the_mean_size": 15.8, "mean_absolute_difference_in_changes_between_members_as_percent_of_their_mean_size": 18.2}, "B2GP-PLYP-D3(BJ) against ωB97M-V": {"on_each_member's_sign": {"agree": 3, "disagree": 0}, "on_each_pair's_order": {"agree": 3, "disagree": 0}, "mean_difference": -0.467, "mean_absolute_difference_as_percent_of_the_mean_size": 13.8, "mean_absolute_difference_in_changes_between_members_as_percent_of_their_mean_size": 6.9}, "CCSD(T) against ωB97M-V": {"on_each_member's_sign": {"agree": 2, "disagree": 0}, "on_each_pair's_order": {"agree": 1, "disagree": 0}, "mean_difference": -0.385, "mean_absolute_difference_as_percent_of_the_mean_size": 9.7, "mean_absolute_difference_in_changes_between_members_as_percent_of_their_mean_size": 7.8}}}, {"quantity": "the peak of the total cross section for ionisation by electrons, in Å²", "methods_and_checks": ["The binary-encounter-Bethe (BEB) model, on PySCF's Hartree–Fock orbitals with its threshold moved to DFT's ionisation energy, or on G₀W₀'s levels from ωB97X-D3(BJ). Both have core potentials beyond Ne. On 1 measured peak cross section of a transition metal's compound, BEB on Hartree–Fock's levels is off by 0.30 Å² (2.0%), but that is too few to judge."], "members": [{"member": "V(vinyl)4", "BEB on Hartree–Fock's levels": 23.3, "BEB on G₀W₀'s levels": 26.4}, {"member": "V(vinyl)Cl3", "BEB on Hartree–Fock's levels": 16.2, "BEB on G₀W₀'s levels": 18.8}, {"member": "VCl4", "BEB on Hartree–Fock's levels": 14.3, "BEB on G₀W₀'s levels": 16.6}], "agreement": {"BEB on G₀W₀'s levels against BEB on Hartree–Fock's levels": {"on_each_member's_sign": {"agree": 3, "disagree": 0}, "on_each_pair's_order": {"agree": 3, "disagree": 0}, "mean_difference": 2.67, "mean_absolute_difference_as_percent_of_the_mean_size": 14.9, "mean_absolute_difference_in_changes_between_members_as_percent_of_their_mean_size": 8.9}}}, {"quantity": "the mean static electronic polarisability, in Å³", "methods_and_checks": ["ωB97M-V without its VV10 term, in PySCF, with all electrons in x2c-TZVPPall and diffuse functions. The polarisability is the electronic part alone, from the dipole in small static fields. The check that follows covers only the members that are marked as within it. On 16 measured polarisabilities (of hydrides, halides, three metallocenes and OsO4), ωB97M-V is off by a mean of 0.31 Å³ (3.6%), which passes the limit of 6% that was set beforehand, as do its trends."], "members": [{"member": "V(vinyl)4", "ωB97M-V": 22.1}, {"member": "V(vinyl)Cl3", "ωB97M-V": 16.3}, {"member": "VCl4", "ωB97M-V": 14.3}]}]}